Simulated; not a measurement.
{"formula": "BaAu3", "space_group": "Pmmm", "property": "electric field gradients and quadrupole couplings", "method": {"name": "r²SCAN", "program": "dft", "known_error": "These runs use's own PAW data, which differ from the ground state's."}, "notes": ["The gradients are for atoms at rest. Vzz is the tensor's principal value of largest size. A coupling is the size of eQVzz/h, for the isotope's tabulated quadrupole moment Q (Stone, IAEA, INDC(NDS)-0833, 2021). A site's number counts its element's sites in the structure's order.", "Spin–orbit coupling is left out, which can move the gradients at and beside Au. In our tests it moved some heavy elements' by next to nothing, and Bi's in Bi₂Se₃ by over half."], "caution": "Some of these results are doubtful; see the notes after them.", "values": {"sites": {"Ba": {"Vzz_1e21_V_per_m2": 3.93, "asymmetry": 0.73, "isotope": "137Ba", "quadrupole_coupling_size_MHz": 22.4, "highest_NQR_line_MHz": 12.2}, "Au1": {"Vzz_1e21_V_per_m2": -33.7, "asymmetry": 0.62, "Vzz_axis": "along b", "isotope": "197Au", "quadrupole_coupling_size_MHz": 446, "highest_NQR_line_MHz": 237}, "Au2": {"Vzz_1e21_V_per_m2": 34.7, "asymmetry": 0.86, "Vzz_axis": "along a", "isotope": "197Au", "quadrupole_coupling_size_MHz": 459, "highest_NQR_line_MHz": 256}}}, "structure": {"cell": {"a": 4.28, "b": 4.833, "c": 5.39}, "sites": [["Ba", "1a", 0, 0, 0], ["Au", "1d", 0.5, 0, 0.5], ["Au", "2t", 0.5, 0.5, 0.2477]], "relaxed_in": "r²SCAN", "starting_structure": "a calculated one from the Alexandria database"}, "ground_state": {"method": "r²SCAN", "program": "dft", "energy_above_hull_meV_per_atom": 40, "magnetic_order": "none"}, "notes_on_the_results": {"notes": ["By Löwdin's projections in the DFT code, Au1's d orbitals hold 9.76 electrons, and dxy + dx²−y² − (dxz + dyz)/2 − dz² is +0.03, with z along the axis of Vzz; Au2's d orbitals hold 9.73 electrons, and dxy + dx²−y² − (dxz + dyz)/2 − dz² is −0.06, with z along the axis of Vzz. These counts move charge from anions to cations, so they compare only between sites with like neighbours, and to about 0.03 electron. A positive imbalance makes Vzz more positive, but uneven p orbitals, which aren't counted, often outweigh it.", "The gradient at Au1 and Au2 is less sure than the known error says. Those of linear gold(I) were 11 to 38% too small, and those of square-planar gold(III) up to 1.9 mm/s off, most of all where the measured one is near zero.", "At Ba, a coarser mesh of k-points may change the gradient by up to a quarter, or by 0.04 × 10²¹ V/m² where it is small.", "Where the asymmetry is near 1, Vzz's sign and axis say little.", "The remaining notes are on the crystal's structure and ground state.", "Another structure of this formula, one from Alexandria in space group Pnma, lies 10 meV per atom below the crystal."]}, "run_times": {"this_property": ["r²SCAN single point with electric field gradients (4 atoms, 9,044 k-points): 68 s on 16 vCPUs (Intel Xeon).", "r²SCAN single point with electric field gradients on a coarser k-mesh as a check (4 atoms, 3,432 k-points): 45 s on 4 vCPUs (Intel Xeon).", "r²SCAN single point (4 atoms, 1,944 k-points): 71 s on 4 vCPUs (Intel Xeon).", "Together these used 26 vCPU-minutes."]}}